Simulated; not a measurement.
{"formula": "BeGaI3", "space_group": "Ama2", "property": "one free layer's structure and bands, and the energy to peel it off the crystal", "method": {"name": "r²SCAN+rVV10, with HSE06 for the gap that is marked so", "program": "dft", "known_error": "In our tests its exfoliation energies lay within the wide scatter of measurements for three crystals and 35% under the one measurement for a fourth, the gaps of 11 monolayers were on average a fifth narrower than tunnelling spectra give on a substrate (which itself narrows them), and the ionisation energies of three dichalcogenides were within 0.15 eV of the usual values on a substrate, so that with the narrow gaps their affinities came out 0.4 to 0.6 eV too large, while wide-gap BN's ionisation energy was 1.5 eV too small. Those tests were all without HSE06."}, "notes": ["X lies along the layer's a, and Y along its b.", "Here k is in the reciprocal vectors of the layer's cell.", "The layer's other figures leave out spin–orbit coupling.", "The shortest contact between the crystal's layers is I–I.", "The layer was relaxed with about 14 Å of vacuum between its images, keeping its symmetry, and wasn't tested for distortions or unstable vibrations. Its cell is converged to about 0.3% by its stress, with any steps made between relaxations in fixed cells.", "The space group and the ground state are the bulk crystal's, as are the sizes of the errors in the later notes, though their warnings about the method hold for the layer too.", "The remaining notes are on the crystal's structure and ground state.", "The gap of a halide in r²SCAN+rVV10 is typically 25 to 35% too narrow, by our tests.", "With spin–orbit coupling a gap in r²SCAN+rVV10 is usually too narrow, so it needn't be nearer the real one than the gap without."], "caution": "Some of these results are doubtful; see the notes after them.", "values": {"exfoliation_energy_meV_per_Å2": 11.1, "exfoliation_energy_meV_per_atom": 30, "exfoliation_energy_from_a_better_stacking_meV_per_Å2": 12.8, "layer_band_gap_eV": 3.22, "layer_gap_is_direct": false, "layer_least_direct_gap_eV": 3.33, "layer_valence_top_at": "a point near k = (0.13, 0.33)", "layer_conduction_bottom_at": "a point 0.9 of the way from Γ to Y", "layer_band_gap_hse06_eV": 3.69, "layer_band_gap_with_spin_orbit_eV": 3.02, "layer_ionisation_energy_eV": 5.98, "layer_electron_affinity_eV": 2.76, "layer_magnetic_order": "none", "layer_thickness_between_outermost_nuclei_Å": 9.27, "layer_strain_when_freed_percent": {"least": -0.4, "greatest": 1.0}, "layer_spacing_in_the_crystal_Å": 12.7, "shortest_contact_between_layers_Å": 4.04}, "structure": {"free_layer": {"layer_group_in_its_standard_setting": "pm2_1n", "cell": {"a": 4.071, "b": 6.745, "gamma": 90.0}, "columns": ["element", "x", "y", "height_Å"], "atoms": [["Be", 0.5, 0.5221, -3.565], ["Be", 0.0, 0.0221, 3.565], ["Ga", 0.0, 0.9749, -2.151], ["Ga", 0.5, 0.4749, 2.151], ["I", 0.0, 0.6796, -4.633], ["I", 0.5, 0.1849, -4.169], ["I", 0.5, 0.6059, -1.272], ["I", 0.0, 0.106, 1.272], ["I", 0.0, 0.6849, 4.169], ["I", 0.5, 0.1796, 4.633]], "relaxed_in": "r²SCAN+rVV10"}, "bulk_crystal": {"cell": {"a": 4.085, "b": 25.395, "c": 6.678}, "sites": [["Be", "4b", 0.25, 0.1097, 0], ["Ga", "4b", 0.25, 0.3361, 0.0406], ["I", "4b", 0.25, 0.0827, 0.3369], ["I", "4b", 0.25, 0.1999, 0.9173], ["I", "4b", 0.25, 0.4313, 0.3393]], "relaxed_in": "r²SCAN+rVV10", "starting_structure": "a calculated one from the Alexandria database"}}, "ground_state": {"method": "r²SCAN+rVV10", "program": "dft", "energy_above_hull_meV_per_atom": 88, "magnetic_order": "none"}, "notes_on_the_results": {"notes": ["By an estimate from runs of rigid layers, the crystal would gain 1.6 meV/Å² by sliding its layers to another stacking.", "Where the edges lie is less sure than the gap, since other valleys may come close.", "In HSE06, by the DFT code, at the same positions and without spin–orbit coupling, the layer's gap is 3.69 eV, indirect by 0.12 eV. The crystal's gap in HSE06 is 3.54 eV.", "In the DFT code's r²SCAN+rVV10, the layer's gap is 3.02 eV with spin–orbit coupling and 3.22 eV without.", "The remaining notes are on the crystal's structure and ground state.", "The crystal's relaxation moved far from the starting structure."]}, "run_times": {"this_property": ["r²SCAN+rVV10 single point, 13 runs (10 atoms): from 27 s to 62 s (both of those: 72 k-points) on 4 vCPUs (Intel Xeon), summing to 9.7 min.", "r²SCAN+rVV10 single point, 12 runs (10 atoms, 72 k-points): 10 to 16 s each on 16 vCPUs (Intel Xeon), summing to 2.6 min.", "r²SCAN+rVV10 relaxation in a fixed cell, 4 runs (10 atoms, 24 k-points, cell with vacuum): from 13 s (5 steps) to 25 s (6 steps) on 16 vCPUs (Intel Xeon), summing to 66 s.", "r²SCAN+rVV10 single point with band energies, 4 runs (10 atoms, cell with vacuum): from 16 s (18 k-points, bands at 49 k-points) to 31 s (24 k-points, bands at 49 k-points) on 16 vCPUs (Intel Xeon), summing to 80 s.", "r²SCAN+rVV10 single point with band energies, 6 runs (10 atoms, cell with vacuum): from 30 s (18 k-points, bands at 12 k-points) to 62 s (24 k-points, bands at 14 k-points) on 4 vCPUs (Intel Xeon), summing to 4.3 min.", "HSE06 single point with band energies, 2 runs (10 atoms): 33 s (18 k-points, bands at 6 k-points) and 47 s (15 k-points, bands at 5 k-points, cell with vacuum) on 16 vCPUs (Intel Xeon).", "r²SCAN+rVV10+SOC single point with band energies, 2 runs (10 atoms, 15 k-points, cell with vacuum): 19 s (with a search for the band edges over many further k-points) and 25 s (bands at 15 k-points) on 16 vCPUs (Intel Xeon).", "Together these used 2.8 vCPU-hours."]}}